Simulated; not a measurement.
{"material": "amorphous Si₅₇B₂₃La₂₀ oxide", "nominal_atomic_percent": {"B": 8.26, "La": 7.18, "O": 64.09, "Si": 20.47}, "how_its_cells_were_made": "The learned potential PET-MAD-S 1.6 cooled 6 melts of about 103 atoms (starting temperature 3800 to 4400 K) at 100 to 120 K/ps, with its pressure corrected to DFT's, to 45% of their starting temperature, and then to 300 K in a few ps. VASP, in r²SCAN+rVV10 without spin, then relaxed each glass's atoms and volume at 0 K. Springs kept the hot anions from pairing. So fast a quench leaves more disorder than a real glass has, and the composition may really crystallise or unmix.", "caution": "Some of these results are doubtful; see the notes after them.", "cell": "Number 3 of 6. One cell's values scatter about the glass's.", "atoms_in_the_cell": {"B": 9, "La": 7, "O": 66, "Si": 21}, "structure": {"method": "A learned potential's quench, last relaxed in r²SCAN+rVV10 by our DFT code.", "cubic_cell_side_angstrom": 11.216, "positions_angstrom": {"B": [[11.06, 9.99, 8.06], [10.4, 0.8, 6.78], [0.24, 6.25, 6.13], [7.13, 7.9, 4.43], [5.31, 0.25, 4.51], [8.09, 2.53, 2.42], [7.43, 4.56, 1.46], [7.82, 2.7, 0.01], [3.17, 2.42, 1.64]], "La": [[0.99, 8.53, 10.13], [7.73, 10.36, 6.68], [3.36, 10.0, 1.98], [10.53, 4.05, 0.14], [1.68, 9.34, 5.63], [10.27, 3.61, 4.97], [3.64, 5.71, 9.04]], "O": [[8.02, 1.92, 1.23], [6.49, 2.74, 10.74], [10.3, 11.09, 2.92], [4.33, 2.71, 0.99], [4.17, 2.99, 9.57], [10.72, 8.72, 4.12], [3.72, 8.76, 4.14], [2.65, 8.0, 0.88], [5.37, 9.97, 8.64], [1.46, 10.55, 0.23], [6.28, 8.69, 5.18], [4.25, 6.47, 2.37], [10.43, 10.56, 6.88], [1.72, 5.69, 1.71], [7.88, 8.39, 7.71], [0.98, 7.28, 6.38], [1.79, 5.04, 4.25], [7.61, 3.82, 2.62], [6.61, 5.62, 1.37], [4.87, 6.6, 5.32], [11.15, 4.01, 2.72], [8.77, 2.25, 10.21], [5.88, 4.61, 6.77], [2.18, 1.38, 10.0], [1.19, 9.75, 7.95], [3.0, 1.75, 7.53], [0.38, 1.5, 7.15], [10.13, 1.15, 5.33], [9.64, 6.79, 2.68], [5.53, 7.29, 8.19], [1.46, 9.97, 3.16], [2.61, 1.18, 1.41], [3.35, 8.17, 9.18], [5.0, 0.63, 10.53], [1.3, 6.18, 9.06], [10.43, 6.64, 0.11], [1.77, 2.86, 5.5], [0.3, 5.01, 6.81], [4.09, 8.79, 6.67], [10.49, 6.2, 5.08], [8.75, 1.98, 3.5], [7.2, 7.42, 10.12], [5.73, 0.26, 5.7], [6.84, 9.99, 10.83], [3.25, 4.98, 6.56], [3.67, 5.66, 11.19], [10.55, 4.28, 9.13], [5.82, 8.11, 1.07], [7.15, 0.58, 8.87], [1.89, 3.79, 8.71], [10.86, 8.83, 1.5], [4.89, 0.19, 3.32], [8.21, 10.7, 4.49], [7.69, 5.74, 8.18], [7.43, 3.09, 8.11], [6.66, 7.2, 3.37], [8.41, 7.79, 4.86], [2.2, 0.29, 5.47], [4.25, 4.01, 4.66], [8.42, 8.34, 0.99], [8.43, 4.32, 5.98], [10.38, 9.63, 9.15], [0.29, 1.99, 0.43], [9.23, 1.27, 7.6], [8.14, 4.16, 0.35], [2.56, 3.32, 2.45]], "Si": [[7.11, 8.48, 0.1], [4.53, 8.63, 8.24], [4.7, 8.22, 5.25], [6.09, 10.93, 9.75], [7.46, 4.44, 7.23], [9.82, 7.37, 4.17], [3.07, 6.49, 1.2], [4.75, 5.09, 5.79], [0.62, 4.86, 8.45], [5.8, 6.82, 2.07], [7.18, 7.23, 8.51], [11.15, 9.71, 2.83], [9.84, 7.57, 1.24], [5.0, 2.26, 10.8], [2.7, 4.13, 5.23], [1.46, 4.48, 2.74], [1.84, 1.47, 6.42], [8.24, 1.85, 8.73], [1.45, 0.93, 0.19], [9.31, 0.51, 4.04], [2.74, 2.42, 8.96]]}}, "density": {"method": "The volume that VASP's r²SCAN+rVV10 gave after the learned potential's quench.", "known_error": "It was 4% from the measured density (root mean square) in 45 oxide glasses and dense films.", "g_per_cm3": 3.2}, "thermal_conductivity": {"method": "Calculated by the harmonic theory of Allen and Feldman, in r²SCAN+rVV10 without spin, by our plane-wave PAW DFT code. That relaxed the cell's atoms again at its volume, to 0.003 eV/Å, and found its force constants by perturbation theory, at 500 eV and Γ. They were interpolated to 4×4×4 wavevectors, with the long-ranged forces of the Born charges. A mode's diffusivity sums its couplings to the others by the heat flux, and we gave that sum's delta function a Gaussian's standard deviation of 1.4 meV, which is four spacings of the lower half of the modes. The modes have Bose–Einstein statistics, and the structure is frozen at every temperature. Anharmonicity, the long free paths of sound waves, any electrons' heat and a film's interfaces are left out.", "known_error": "It usually reads low, and it failed its check on films. For about 55 bulk oxide glasses at room temperature, it gave a median 0.8 of the measured value, and 0.65 to 1.1 for eight in ten. About a quarter of those were measured as diffusivities, which we multiplied by our own heat capacities. For 19 oxide and nitride films the median was 0.8 too, but that range was 0.5 to 1.6, and it predicted the changes between one laboratory's films no better than assuming none. In–Zn and In–Ga–Zn oxides read 0.45 to 0.75, and no oxide of Hf or Zr could be checked. Other temperatures are nearly unchecked, and the cold values can be much lower still, as Si₃N₄'s was at 100 K.", "cautions": ["Some of these results are doubtful; see the notes after them."], "at_300_k_w_per_m_k": 0.683, "along_x_y_and_z_at_300_k_w_per_m_k": [0.592, 0.749, 0.706], "by_temperature_w_per_m_k": {"100 K": 0.375, "150 K": 0.495, "200 K": 0.578, "250 K": 0.638, "300 K": 0.683, "400 K": 0.745, "500 K": 0.785, "600 K": 0.812}, "notes_on_the_results": {"cautions": ["In this cell, some interpolated modes away from Γ are imaginary, and are left out."]}}, "dielectric_response": {"method": "Perturbation theory in r²SCAN+rVV10 by our DFT code, on a shifted 2×2×2 mesh, with the ions' part from the harmonic modes at Γ. One soft mode can dominate that part in a cell.", "known_error": "These weren't themselves checked against measurements. In 356 oxide cells both constants were a median 2% above those of a method in VASP, whose static constant erred by about 25% against measured oxides. That one was 1.6 to 1.8 times too high for five of nine films with much La or Zr, and only 0.4 to 0.6 of the four highest measured constants, those of Nb₂O₅, SrTa₂O₆, LaLuO₃ and a bismuth borate.", "electronic_dielectric_constant": 2.61, "static_dielectric_constant": 9.82, "mean_born_charges_e": {"B": 2.22, "La": 3.89, "O": -1.76, "Si": 3.28}}, "notes_on_the_results": {"caution": ["In this cell, as last relaxed in r²SCAN+rVV10 by our DFT code, boron has only two neighbours within 2 Å at 1 of 9 sites. The learned potential's fast quench often leaves such atoms, which a real glass needn't have. In r²SCAN+rVV10, cells with them typically have a harmonic mode at 1,800 to 2,100 cm⁻¹, which cells without them lack."]}, "run_times": ["r²SCAN+rVV10 relaxation, perturbation theory with a field and Allen–Feldman sums in our DFT code (103 atoms): 522 s on 16 vCPUs (AMD EPYC)."]}